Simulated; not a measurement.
{"title": "HF turning OH into H₂O, on bare monoclinic WO₃(001) (after 1 HF)", "sort": "an anion's removal by an acid", "process": "chemical etching, by neutral molecules or atoms in a vacuum, with no ions, light or solvent", "equation": "*W + *OH + HF(g) → *W–F + H₂O(g)", "notation": "A star marks an atom that is bound to the rest of the solid, a dot a dangling bond, and (g) one molecule or atom in the gas. A cation is written with every halogen that touches it, shared ones included, and without its other anions, so that isn't its valence.", "surface": "bare monoclinic WO₃(001). The surface had already been through *W + *O + HF(g) → *W–F + *O–H. Each earlier step gave the lowest such product that a search found, whatever its barrier.", "molecules": ["HF, hydrogen fluoride"], "series": [{"series": "A molecule parts over two of the surface's atoms (the etchant: HF; the proton's relay: none; the earlier steps: 1 × HF on one anion; the atoms to which its halves are drawn: a cation and OH)", "what_changes": "the surface and its site", "here": "bare monoclinic WO₃(001); W and OH"}, {"series": "A molecule parts over two of the surface's atoms (the etchant: HX; the proton's relay: none; the surface: bare monoclinic WO₃(001); the earlier steps: 1 × HX on one O; the atoms to which its halves are drawn: W and OH)", "what_changes": "the halogen X", "here": "F"}], "method": {"slab": "The slab was cut from the bulk crystal, with 4 layers of octahedra, of which the lowest 2 are held. Half of the outer W keep their upright O. Its back is bare and relaxed. For this record DFT relaxed all but the 64 held atoms of the slab's 130 (W₃₂HO₉₆F), in a periodic cell of 10.42 by 10.42 Å at 90° (1.08 nm²) that is 30 Å high.", "dft": "Plane-wave PAW DFT, with a cutoff of 570 eV (around which the plane waves fade out), a 2×2 mesh of k-points shifted from Γ by 0.5 and 0.5 of a step, Gaussian smearing of 0.01 eV and a dipole correction. Each gas is one molecule in a box, at the same cutoff. Structures were converged on r²SCAN+rVV10's own forces, to 0.03 eV/Å unless a doubt says otherwise, by our optimiser, in which a learned potential only chooses the next point. Each energy is then a single point with a search for lower electronic states, magnetic ones included. The values in HSE06-D3(BJ), rev-vdW-DF2, RPBE and ωB97M-V are such single points on r²SCAN+rVV10's structures, and not those methods' own minima or saddles. RPBE has no dispersion term, so can put a state that dispersion binds, as it does a large adsorbed molecule, far too high.", "search": "Paths were searched with the potential PET-MAD (PET-MAD-S 1.6, learned from r²SCAN without spin), with D3(BJ) added. From 3 choices of reacting atoms it relaxed 112 poses with the bonds half made, tried to climb from 16 of them to saddles, and drove the bonds from 10 other starts, and found 22 paths, repeats included. The choices were of these sorts: over two bonded atoms; over two atoms that aren't bonded. 5 of the lowest paths were then tried in DFT. The record gives one that runs downhill from the gas if there is one, and otherwise the lowest, preferring those without side reactions. Each saddle has a negative curvature in DFT, and was followed down on both sides. A lower path, or another reaction altogether, may exist. Any barrier between the gas and the path's start wasn't searched for in DFT. Beside those counts, a second search from 40 new starts, with another learned potential, offered DFT two further paths. The lowest product was also sought by a second search, from new starts.", "zero_point_terms": "They are harmonic, from the vibrations of 15 atoms at and around the reacting bonds, with all the others held.", "warnings": "The optimiser's points go through the program's interface for dynamics, which can warn of a trajectory's energy whenever the search jumps to an unrelated structure. A real change of electronic state at a given structure shows against its single point, and is then listed as a doubt."}, "known_errors": ["This sort of step hasn't been checked against measurements. Where 17 saddles from the same search were set against experiments, mostly for small molecules on silicon and metals, r²SCAN+rVV10's energy from the gas was off by 0.38 eV on average (70% of their mean size), and too low in 16.", "In a random 44 steps with a whole barrier, a harder search from another seed moved that by a mean 0.04 eV (3%), and lowered no highest saddle by over 0.05 eV, but in two it found only a barrier 0.3 or 0.5 eV (5 or 48%) higher. Of eight with a partial or stray path, it lowered one by 1.05 eV (75% of those barriers' mean). Of 11 with no barrier, it gave a saddle in one. ", "Energies are electronic ones, extrapolated to no smearing, with no zero-point, thermal or entropy terms and no spin–orbit coupling. They hold for this slab and coverage, and the slab's size wasn't varied for this case.", "A surface that earlier steps prepared may not be in its lowest form. "], "doubts": ["The crystal's relaxed lattice is up to 2.5% from the measured one (Acta Cryst. B 25, 1420), and the slab's W planes lie 3 to 4% further apart than in that relaxed crystal.", "Some of these results are doubtful; see the notes after them."], "reacting_bonds": {"mechanism_searched": "The molecule's F goes to W. Its H goes to OH, which leaves as H₂O.", "site_and_mechanism": "over two atoms that aren't bonded", "bonds_to_form": ["W107–F131", "O125–H132"], "bonds_to_break": ["F131–H132"], "bonds_free_to_break_or_stay": ["O125–W118"]}, "outcome": "One saddle was found on the path. The step's largest rise is from the path's end to the products apart.", "values": [{"quantity": "barrier", "definition": "The energy of the saddle less that of the adsorbed complex. The path itself starts 0.03 eV above the latter, and no barrier between those two was calculated.", "eV": {"r²SCAN+rVV10": 0.04, "HSE06-D3(BJ)": -0.05, "rev-vdW-DF2": 0.04, "RPBE": 0.09, "ωB97M-V": 0.05}, "agreement": "The slab's 4 methods with dispersion disagree on the sign, and span 0.10 eV.", "zero_point_term_to_add_eV": {"r²SCAN+rVV10": -0.02}}, {"quantity": "saddle's energy from the gas", "definition": "The energy of the saddle less that of the reactants apart. It's negative where the saddle lies below the gas's level.", "eV": {"r²SCAN+rVV10": -0.88, "HSE06-D3(BJ)": -0.54, "rev-vdW-DF2": -0.7, "RPBE": -0.06, "ωB97M-V": -0.74}, "agreement": "The slab's 4 methods with dispersion agree on the sign, and span 0.34 eV, or 39% of r²SCAN+rVV10's value. RPBE, without dispersion, has the same sign as r²SCAN+rVV10.", "zero_point_term_to_add_eV": {"r²SCAN+rVV10": 0.06}}, {"quantity": "reverse barrier", "definition": "The energy of the saddle less that of the path's end.", "eV": {"r²SCAN+rVV10": 0.11, "HSE06-D3(BJ)": 0.12, "rev-vdW-DF2": 0.08, "RPBE": 0.04, "ωB97M-V": 0.13}, "agreement": "The slab's 4 methods with dispersion span 0.05 eV, or 45% of r²SCAN+rVV10's value.", "zero_point_term_to_add_eV": {"r²SCAN+rVV10": -0.1}}, {"quantity": "largest rise", "definition": "Each method's own largest rise from one state to a later one, between the reactants and the products, among the states that it calculated. In r²SCAN+rVV10 it's from the path's end to the products apart. In r²SCAN+rVV10 its surface after the step lies 1.21 eV above the lowest product found, so a better way to the gas may need up to that much less.", "eV": {"r²SCAN+rVV10": 2.24, "HSE06-D3(BJ)": 2.02, "rev-vdW-DF2": 2.05, "RPBE": 1.5, "ωB97M-V": 2.25}, "agreement": "The slab's 4 methods with dispersion span 0.23 eV, or 10% of r²SCAN+rVV10's value.", "zero_point_term_to_add_eV": {"r²SCAN+rVV10": -0.13}}, {"quantity": "adsorption energy", "definition": "The energy of the adsorbed complex less that of the reactants apart. It's negative where the gas binds, before it reacts. Only places near the reacting sites were searched.", "eV": {"HSE06-D3(BJ)": -0.49, "rev-vdW-DF2": -0.74, "RPBE": -0.15, "ωB97M-V": -0.79}, "zero_point_term_to_add_eV": {"r²SCAN+rVV10": 0.07}}, {"quantity": "reaction energy", "definition": "The energy of the products apart less that of the reactants apart. It's negative where the step releases energy. The surface after was relaxed from this path's end, and may not be in its lowest form.", "eV": {"r²SCAN+rVV10": 1.24, "HSE06-D3(BJ)": 1.37, "rev-vdW-DF2": 1.27, "RPBE": 1.35, "ωB97M-V": 1.39}, "agreement": "The slab's 4 methods with dispersion agree on the sign, and span 0.15 eV, or 12% of r²SCAN+rVV10's value. RPBE, without dispersion, has the same sign as r²SCAN+rVV10.", "zero_point_term_to_add_eV": {"r²SCAN+rVV10": 0.03}}, {"quantity": "reaction energy to the lowest product found", "definition": "The same equation's energy, to the lowest product of a separate search over sites and conformers, which a learned potential proposed and DFT relaxed. No path to that product was calculated. This case's series take this value. Its route or site: over two bonded atoms. In it W118 is bonded to O104, O124, F131, O119, O101 and O100; F131 is bonded to W118.", "eV": {"r²SCAN+rVV10": 0.04, "HSE06-D3(BJ)": 0.09, "rev-vdW-DF2": 0.08, "RPBE": -0.01, "ωB97M-V": 0.05}, "agreement": "The slab's 4 methods with dispersion agree on the sign, and span 0.05 eV."}, {"quantity": "reaction energy before anything leaves", "definition": "The energy of the path's end less that of the reactants apart.", "eV": {"r²SCAN+rVV10": -0.99, "HSE06-D3(BJ)": -0.66, "rev-vdW-DF2": -0.78, "RPBE": -0.1, "ωB97M-V": -0.86}, "agreement": "The slab's 4 methods with dispersion agree on the sign, and span 0.33 eV, or 33% of r²SCAN+rVV10's value. RPBE, without dispersion, has the same sign as r²SCAN+rVV10.", "zero_point_term_to_add_eV": {"r²SCAN+rVV10": 0.16}}, {"quantity": "desorption energy of what leaves", "definition": "The energy of the products apart less that of the path's end. It includes the surface's relaxation afterwards, and no barrier to it was searched for. In r²SCAN+rVV10 its surface after the step lies 1.21 eV above the lowest product found, so a better way to the gas may need up to that much less.", "eV": {"r²SCAN+rVV10": 2.24, "HSE06-D3(BJ)": 2.02, "rev-vdW-DF2": 2.05, "RPBE": 1.45, "ωB97M-V": 2.25}, "agreement": "The slab's 4 methods with dispersion agree on the sign, and span 0.23 eV, or 10% of r²SCAN+rVV10's value. RPBE, without dispersion, has the same sign as r²SCAN+rVV10.", "zero_point_term_to_add_eV": {"r²SCAN+rVV10": -0.13}}], "rate_constants": {"about": "log₁₀ of rates in s⁻¹ over one saddle at one site, by harmonic transition-state theory. Each takes its method's energies, and r²SCAN+rVV10's quantum vibrations of the atoms that the zero-point terms cover, with those under 50 cm⁻¹ raised to that. The spread is that of the methods with dispersion. It isn't the whole error, since tunnelling, other paths, anharmonic motion and the other atoms' entropy are left out. None is given where a barrier is too low for the theory, or from a molecule that the method binds by under 3kT. They haven't been checked against measurements, and aren't rates of growth or etching.", "tables": [{"of": "From the gas over the saddle. It's for a free site and an ideal gas at 1 Torr, and holds while adsorbed molecules mostly desorb again. None is given where they would mostly fill the site. The products lie above this saddle, so the whole step can be far slower.", "rates": [{"celsius": 600, "log10_per_second": {"r²SCAN+rVV10": null, "HSE06-D3(BJ)": 4.6, "rev-vdW-DF2": null, "RPBE": 1.8, "ωB97M-V": null}}]}, {"of": "From the adsorbed complex over the saddle. The molecule can desorb instead, so this doesn't rank gases by how readily they react. The products lie above this saddle, so the whole step can be far slower.", "rates": [{"celsius": 25, "log10_per_second": {"r²SCAN+rVV10": null, "HSE06-D3(BJ)": null, "rev-vdW-DF2": null, "RPBE": null, "ωB97M-V": 11.6}}, {"celsius": 250, "log10_per_second": {"r²SCAN+rVV10": null, "HSE06-D3(BJ)": null, "rev-vdW-DF2": null, "RPBE": null, "ωB97M-V": 11.8}}, {"celsius": 600, "log10_per_second": {"r²SCAN+rVV10": null, "HSE06-D3(BJ)": null, "rev-vdW-DF2": null, "RPBE": null, "ωB97M-V": 11.9}}]}]}, "notes": ["HSE06-D3(BJ)'s values are less sure, since the program warned of the surface before the step, the saddle, the path's end, the adsorbed complex and the surface after the step (dispersion reference change).", "D3's coefficients for W switch near these structures, by a step of about 0.15 eV for each such atom, so HSE06-D3(BJ)'s values, and any that build on them, are less sure."], "states": {"about": "All of these are r²SCAN+rVV10's, unless a key names another method. An atom's number is its place in the cell, and a bonded neighbour is any atom within about 1.3 times the sum of the covalent radii, which at a saddle can be a mere contact. Energies count from the surface before the step, with any arriving gas far away. An imaginary wavenumber is from DFT's curvature along a direction that the optimiser's model gave, so its size is a lower limit. Stiff vibrations are the harmonic ones above 1300 cm⁻¹, of the atoms around the reacting bonds alone. A slab's gap and edges are those of the whole thin slab at its k-points, surface states and underside included, so they aren't the material's own. Those points omit Γ, so they can overstate even the slab's gap, and serve only to compare states. Where a molecule has no bound empty level, its LUMO is a state of its box. The dipole is the whole cell's, and is positive where its positive end is on top.", "in_order": [{"state": "the surface before the step", "is": "a minimum", "lengths_Å": {"O125–W118": 1.83}, "stiff_vibrations_per_cm": [3161], "bonded_neighbours_Å": {"W107": "O95 1.73, O101 1.83, O121 1.84, O105 1.92, O123 1.94", "W118": "O104 1.78, O125 1.83, O124 1.84, O119 1.98, O101 2.00, O100 2.11", "O125": "H130 1.00, W118 1.83"}, "bader_charges_e": {"W107": 3.12, "W118": 3.19, "O125": -1.08}, "gap_eV": {"r²SCAN+rVV10": 2.04, "HSE06-D3(BJ)": 2.93}, "band_edges_from_the_vacuum_eV": {"r²SCAN+rVV10": {"highest_filled": -8.44, "lowest_empty": -6.4}, "HSE06-D3(BJ)": {"highest_filled": -9.2, "lowest_empty": -6.27}}, "dipole_e_Å": -0.06}, {"state": "the arriving gas", "is": "a molecule of HF", "stiff_vibrations_per_cm": [4095], "bonded_neighbours_Å": {"F131": "H132 0.92", "H132": "F131 0.92"}, "bader_charges_e": {"F131": -0.72, "H132": 0.72}, "homo_lumo_gap_eV": {"r²SCAN+rVV10": 9.73, "HSE06-D3(BJ)": 10.74}}, {"state": "the adsorbed complex", "is": "a minimum off the path, the lowest that was found with the gas whole, which may lie at another site", "lengths_Å": {"F131–H132": 1.0, "F131–W108": 2.3, "H132–O126": 1.47}, "stiff_vibrations_per_cm": [2554, 3237], "bonded_neighbours_Å": {"W108": "O96 1.74, O102 1.81, O122 1.85, O106 1.92, O124 2.00, F131 2.30", "O126": "W117 1.73", "F131": "H132 1.00, W108 2.30", "H132": "F131 1.00"}, "bader_charges_e": {"W108": 3.16, "O126": -0.93, "F131": -0.75, "H132": 0.74, "sum over the atoms from the gas": -0.01}, "gap_eV": {"r²SCAN+rVV10": 2.02, "HSE06-D3(BJ)": 2.92}, "dipole_e_Å": -0.06, "other_bonds_since_the_reactants": "W108–F131 formed"}, {"state": "the path's start", "is": "a minimum", "energy_eV": -0.88, "lengths_Å": {"W107–F131": 2.25, "O125–H132": 1.38, "F131–H132": 1.03, "O125–W118": 1.94}}, {"state": "the saddle", "is": "a saddle", "energy_eV": -0.88, "lengths_Å": {"W107–F131": 2.19, "O125–H132": 1.27, "F131–H132": 1.1, "O125–W118": 1.97}, "angles_deg": {"H132–F131–W107": 113, "F131–H132–O125": 172, "W118–O125–H132": 113}, "imaginary_wavenumber_per_cm": 131, "stiff_vibrations_per_cm": [1344, 1456, 3303], "bonded_neighbours_Å": {"W107": "O95 1.75, O101 1.83, O121 1.85, O105 1.94, O123 1.98, F131 2.19", "W118": "O104 1.77, O124 1.80, O100 1.96, O125 1.97, O119 1.98, O101 2.00", "O125": "H130 0.99, W118 1.97", "F131": "H132 1.10, W107 2.19", "H132": "F131 1.10"}, "bader_charges_e": {"W107": 3.19, "W118": 3.19, "O125": -1.2, "F131": -0.74, "H132": 0.7}, "gap_eV": {"r²SCAN+rVV10": 1.89, "HSE06-D3(BJ)": 2.77}, "dipole_e_Å": -0.22}, {"state": "the path's end", "is": "a minimum", "energy_eV": -0.99, "lengths_Å": {"W107–F131": 1.98, "O125–H132": 1.0, "F131–H132": 1.63, "O125–W118": 2.1}, "stiff_vibrations_per_cm": [1628, 3128, 3188], "bonded_neighbours_Å": {"W107": "O95 1.78, O123 1.84, O121 1.85, O105 1.95, O101 2.05, F131 1.98", "W118": "O104 1.77, O101 1.80, O100 1.90, O124 1.95, O119 2.00, O125 2.10", "O125": "H132 1.00, H130 1.00, W118 2.10", "F131": "W107 1.98", "H132": "O125 1.00"}, "bader_charges_e": {"W107": 3.23, "W118": 3.17, "O125": -1.24, "F131": -0.7, "H132": 0.68}, "gap_eV": {"r²SCAN+rVV10": 1.78, "HSE06-D3(BJ)": 2.66}, "dipole_e_Å": -0.26}, {"state": "the surface after the step", "is": "a minimum", "lengths_Å": {"W107–F131": 1.9}, "bonded_neighbours_Å": {"W107": "O95 1.81, O123 1.84, O121 1.85, O105 1.96, O101 2.06, F131 1.90", "W118": "O104 1.77, O101 1.80, O100 1.80, O124 1.93, O119 1.97", "F131": "W107 1.90"}, "bader_charges_e": {"W107": 3.25, "W118": 3.11, "F131": -0.64}, "gap_eV": {"r²SCAN+rVV10": 1.6, "HSE06-D3(BJ)": 2.48}, "band_edges_from_the_vacuum_eV": {"r²SCAN+rVV10": {"highest_filled": -8.81, "lowest_empty": -7.21}, "HSE06-D3(BJ)": {"highest_filled": -9.59, "lowest_empty": -7.11}}, "dipole_e_Å": -0.55}, {"state": "the leaving gas", "is": "a molecule of H₂O", "lengths_Å": {"O125–H132": 0.96}, "stiff_vibrations_per_cm": [1641, 3811, 3912], "bonded_neighbours_Å": {"O125": "H132 0.96, H130 0.96", "H132": "O125 0.96"}, "bader_charges_e": {"O125": -1.14, "H132": 0.57}, "homo_lumo_gap_eV": {"r²SCAN+rVV10": 7.22, "HSE06-D3(BJ)": 7.97}}]}, "structures": {"about": "Positions in Å of the reacting groups and the atoms that hold them, with the vacuum along +z. The minima and saddles are r²SCAN+rVV10's. The slab is periodic in its plane, so two bonded atoms may be printed a cell apart.", "the path's start": "O95 8.98 6.07 17.71; O100 12.03 9.25 17.79; O101 10.89 7.31 19.15; O104 13.55 7.64 19.23; O105 10.58 4.66 19.52; W107 9.45 6.22 19.39; W118 12.21 8.72 19.69; O119 10.57 9.78 20.03; O121 8.33 7.60 19.92; O123 8.12 4.98 20.16; O124 13.22 10.17 20.08; O125 12.09 7.89 21.44; H130 12.92 7.38 21.65; F131 10.17 6.44 21.50; H132 10.99 7.06 21.57", "the saddle": "O95 8.99 6.06 17.71; O100 12.04 9.26 17.78; O101 10.90 7.32 19.11; O104 13.55 7.64 19.23; O105 10.59 4.65 19.50; W107 9.46 6.23 19.39; W118 12.21 8.73 19.66; O119 10.57 9.77 20.02; O121 8.33 7.60 19.91; O123 8.13 4.98 20.16; O124 13.22 10.16 20.07; O125 12.07 7.86 21.42; H130 12.89 7.36 21.64; F131 10.19 6.44 21.44; H132 11.06 7.10 21.52", "the path's end": "O95 9.05 6.11 17.74; O100 12.04 9.31 17.74; O101 10.92 7.33 19.16; O104 13.57 7.65 19.19; O105 10.57 4.63 19.44; W107 9.31 6.11 19.50; W118 12.12 8.62 19.51; O119 10.59 9.80 20.04; O121 8.32 7.61 19.92; O123 8.01 4.94 20.06; O124 13.20 10.15 20.07; O125 12.17 7.87 21.47; H130 13.02 7.37 21.62; F131 10.09 6.32 21.30; H132 11.41 7.24 21.61"}, "notes_on_the_results": {"doubts": ["The program warned of the lowest product in HSE06-D3(BJ) (dispersion reference change).", "In the adsorbed complex, from which the barrier counts, the gas is bonded to W108 and not to the reacting site. It binds there by 0.92 eV in r²SCAN+rVV10, so much of that value may be its release, and not the reaction's own barrier."]}, "run_times": ["search for the lowest product with the learned potential PET-MAD and D3(BJ), 2 runs (130 to 132 atoms): 679 to 682 s each on 16 vCPUs (AMD EPYC).", "r²SCAN+rVV10 relaxation, with the learned potential PET-MAD choosing the steps, 17 runs (128 to 132 atoms): 157 to 692 s each on 16 vCPUs (AMD EPYC, Intel Xeon).", "r²SCAN+rVV10 single point, with a search for lower electronic states, 20 runs (128 to 132 atoms): 251 to 787 s each on 16 vCPUs (AMD EPYC, Intel Xeon, Intel Xeon 6975P-C).", "r²SCAN+rVV10 relaxation of a molecule in the DFT code, with the learned potential PET-MAD choosing the steps, 2 runs (2 to 3 atoms): 11 to 17 s each on 8 vCPUs (AMD EPYC).", "r²SCAN+rVV10 single point of a molecule in the DFT code, with a search for lower electronic states, 2 runs (2 to 3 atoms): 17 to 18 s each on 8 vCPUs (AMD EPYC).", "relaxations with the learned potential PET-MAD and D3(BJ), 2 runs (129 to 130 atoms): 235 to 391 s each on 8 vCPUs (Intel Xeon).", "search for the step's paths with the learned potential PET-MAD and D3(BJ) (132 atoms): 3,401 s on 16 vCPUs (AMD EPYC).", "starts for a second search with the learned potential PET-MAD and D3(BJ) (132 atoms): 357 s on 8 vCPUs (Intel Xeon).", "searches for saddles and their ends with a learned potential, and not DFT (132 atoms): 21 s on one shared H100.", "single points on a second search's paths with the learned potential PET-MAD and D3(BJ) (132 atoms): 298 s on 4 vCPUs (Intel Xeon).", "r²SCAN+rVV10 search for saddles and their ends in the DFT code, with the learned potential PET-MAD choosing the steps (132 atoms): 1,895 s on 16 vCPUs (AMD EPYC).", "first guesses at the step's saddles with the learned potential PET-MAD and D3(BJ) (132 atoms): 458 s on 16 vCPUs (AMD EPYC).", "relaxations with a learned potential, and not DFT (129 atoms): 36 s on one shared H100.", "checks of the proposed structures with the learned potential PET-MAD and D3(BJ) (132 atoms): 65 s on 8 vCPUs (Intel Xeon).", "rev-vdW-DF2 single point, with a search for lower electronic states, 2 runs (129 to 130 atoms): 126 to 382 s each on 16 vCPUs (AMD EPYC, Intel Xeon).", "RPBE single point, with a search for lower electronic states, 2 runs (129 to 130 atoms): 128 to 187 s each on 16 vCPUs (AMD EPYC, Intel Xeon).", "HSE06-D3(BJ) single point, with a search for lower electronic states, 2 runs (129 to 130 atoms): 34 to 35 s each on one H100.", "ωB97M-V single point, with a search for lower electronic states, 2 runs (129 to 130 atoms): 103 to 110 s each on one H100.", "rev-vdW-DF2 single point of a molecule in the DFT code, with a search for lower electronic states, 2 runs (2 to 3 atoms): 9 to 12 s each on 8 vCPUs (AMD EPYC).", "RPBE single point of a molecule in the DFT code, with a search for lower electronic states, 2 runs (2 to 3 atoms): 6 s each on 8 vCPUs (AMD EPYC).", "HSE06-D3(BJ) single point of a molecule in the DFT code, with a search for lower electronic states, 2 runs (2 to 3 atoms): 11 to 12 s each on 8 vCPUs (AMD EPYC).", "ωB97M-V single point of a molecule in the DFT code, with a search for lower electronic states, 2 runs (2 to 3 atoms): 29 to 30 s each on 8 vCPUs (AMD EPYC).", "rev-vdW-DF2 single points on 4 structures in the DFT code, with a search for lower electronic states (132 atoms): 1,490 s on 16 vCPUs (Intel Xeon).", "RPBE single points on 4 structures in the DFT code, with a search for lower electronic states (132 atoms): 955 s on 16 vCPUs (Intel Xeon).", "HSE06-D3(BJ) single points on 4 structures in the DFT code, with a search for lower electronic states (132 atoms): 135 s on one H100.", "ωB97M-V single points on 4 structures in the DFT code, with a search for lower electronic states (132 atoms): 429 s on one H100.", "r²SCAN+rVV10 force constants by finite differences in the DFT code, 5 runs (129 to 132 atoms): 1,738 to 3,053 s each on 16 vCPUs (AMD EPYC, Intel Xeon).", "r²SCAN+rVV10 force constants by finite differences in the DFT code, 2 runs (2 to 3 atoms): 25 to 53 s each on 8 vCPUs (AMD EPYC, Intel Xeon)."]}